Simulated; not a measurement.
{"formula": "RhCu3", "space_group": "Pm-3m", "property": "relaxed structure and formation energy", "method": {"name": "r²SCAN", "program": "dft", "known_error": "On alloys and other crystals with few anions or none in our tests, it missed measured formation enthalpies by 0.05 eV per atom and volumes by 1.5% on average. Its competing phases and elements may have used any of our builds. Put on one zero, their energies agreed within 0.13 meV per atom in nine of ten, but about one magnetic run in fifty ended in another state."}, "notes": ["A learned potential took the relaxation's first steps, and DFT finished it. No distortion of lower symmetry was looked for, except any that an order of spins or orbitals brings, so the crystal may be unstable against one.", "The hull is built from a list of measured and predicted phases of these elements, in the same method. Most of those were relaxed by a learned potential and then loosely by DFT, which in a few left the potential's cell as it was.", "In our tests the cohesive energies of 22 transition metals missed by 0.4 eV per atom on average, and a compound carries its elements' errors in proportion.", "The states at the Fermi level are averaged over about 0.1 eV.", "The formation energy is relative to fcc Rh and fcc Cu."], "values": {"formation_energy_eV_per_atom": 0.041, "energy_above_hull_meV_per_atom": 41, "cohesive_energy_eV_per_atom": 4.24, "band_gap_eV": 0.0, "states_at_fermi_level_per_eV_per_atom": 0.72, "unenhanced_sommerfeld_coefficient_mJ_per_K2_per_mol_of_atoms": 1.71, "density_g_per_cm3": 10.05, "volume_Å3_per_atom": 12.13, "magnetic_order": "none", "dimensions_of_bonding": 3, "is_polar": false, "nearest_neighbours_Å": {"Rh–Cu": 2.58}, "neighbours": {"Rh": "12 Cu at 2.58 Å [cuboctahedron]", "Cu": "4 Rh at 2.58 Å and 8 Cu at 2.58 Å [cuboctahedron]"}, "shortest_distances_of_other_pairs_Å": {"Rh–Rh": 3.65}, "lowest_mixture_of_other_formulas": [{"formula": "Cu", "share_of_atoms": 0.75}, {"formula": "Rh", "share_of_atoms": 0.25}], "energy_above_that_mixture_meV_per_atom": 41}, "structure": {"cell": {"a": 3.647}, "sites": [["Rh", "1a", 0, 0, 0], ["Cu", "3c", 0, 0.5, 0.5]], "relaxed_in": "r²SCAN", "before_relaxation": {"source": "a calculated one from the Open Quantum Materials Database", "space_group": "Pm-3m", "cell": {"a": 3.68}, "sites": [["Rh", "1a", 0, 0, 0], ["Cu", "3c", 0, 0.5, 0.5]]}}, "notes_on_the_results": {"notes": ["Another structure of this formula, one from Alexandria in space group Pnma, lies 31 meV per atom below the crystal. That structure has a formation energy of 0.009 eV per atom and 12.2 Å³ per atom, and is listed with 16 atoms in its primitive cell. On its own mesh of k-points, that structure's gap is zero in r²SCAN.", "No lower state came from starting with parallel or opposed spins."]}, "run_times": {"relaxation_and_ground_state": ["The learned potential PET-MAD, first guess at the structure, which DFT may not use (4 atoms): 10 s on 4 vCPUs (Intel Xeon).", "r²SCAN single point, 9 runs: from 4 s (4 atoms, 864 k-points, light settings) to 14 s (8 atoms, 432 k-points, spin-polarised, light settings) on 4 vCPUs (Intel Xeon), summing to 66 s.", "r²SCAN relaxation, 2 runs (4 atoms): 10 s (686 k-points, 5 steps) and 13 s (4,394 k-points, 4 steps) on 4 vCPUs (Intel Xeon).", "r²SCAN single point with band energies (4 atoms, 11×11×11 k-mesh, bands at 176 k-points): 7 s on 4 vCPUs (Intel Xeon).", "Together these used 7.1 vCPU-minutes."]}}